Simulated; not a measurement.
{"series": "recombinative desorption, as the site's atoms change (reaction: Cl* + H* → HCl(g); crystal: Si₀.₅Ge₀.₅; face: (001)-2×1; cover of the other sites: H; site: neighbouring atoms of two dimers in one row; strain: that of growth on Si)", "what_changes": "the site's atoms", "about": "These values are gathered from the members' own records, and the series may have further members that aren't given here. A pair of members is compared in the methods that have both. The methods disagree on it if two put it in opposite orders, each by more than any stated margin, and it's otherwise too close to tell if one is within that margin. Signs are counted likewise. A percentage is null where the mean size is within the margin. Agreement between methods doesn't show that they're right.", "quantities": [{"quantity": "the largest rise on the whole way from the reactants to the products, any desorption included, in eV", "methods_and_checks": [{"for": ["at neighbouring atoms of two dimers in one row (Ge–Cl and Ge–H)", "at neighbouring atoms of two dimers in one row (Si–Cl and Ge–H)"], "about": "Plane-wave PAW DFT on slabs in the DFT code, with no zero-point terms. A learned potential proposed the structures, r²SCAN+rVV10 converged them, and any other method is a single point on those. This sort of step missed our check against measurements. Against 6 measured barriers to the desorption of H₂ from Si, Ge and diamond, and of HCl and HBr from Ge, with zero-point terms added and the lowest of our mechanisms for each, r²SCAN+rVV10 was off by 0.33 eV on average (15% of their mean size), and too high in 4. On the same structures the error was 0.34 eV (15%) in HSE06-D3(BJ), 0.43 eV (19%) in rev-vdW-DF2, 0.49 eV (21%) in RPBE. Of 8 differences over 0.3 eV between those cases, r²SCAN+rVV10 had the right sign in 8, and was off by 0.63 eV (39%) on average. Most of the references rest on desorption peaks with an assumed prefactor, and are uncertain by about 15%. The largest misses, on diamond, are each for one mechanism. RPBE has no dispersion term, so can put a state that dispersion binds, as it does a large adsorbed molecule, far too high. The methods' agreement is therefore also counted without it."}, {"for": ["at neighbouring atoms of two dimers in one row (Si–Cl and Si–H)"], "about": "Plane-wave PAW DFT on slabs in the DFT code, with no zero-point terms. A learned potential proposed the structures, r²SCAN+rVV10 converged them, and any other method is a single point on those. This sort of step missed our check against measurements. Against 6 measured barriers to the desorption of H₂ from Si, Ge and diamond, and of HCl and HBr from Ge, with zero-point terms added and the lowest of our mechanisms for each, r²SCAN+rVV10 was off by 0.33 eV on average (15% of their mean size), and too high in 4. On the same structures the error was 0.34 eV (15%) in HSE06-D3(BJ), 0.43 eV (19%) in rev-vdW-DF2, 0.49 eV (21%) in RPBE. Of 8 differences over 0.3 eV between those cases, r²SCAN+rVV10 had the right sign in 8, and was off by 0.63 eV (39%) on average. Most of the references rest on desorption peaks with an assumed prefactor, and are uncertain by about 15%. The largest misses, on diamond, are each for one mechanism. RPBE has no dispersion term, so can put a state that dispersion binds, as it does a large adsorbed molecule, far too high. The methods' agreement is therefore also counted without it. A value “on a cluster” is a hybrid's on the slab, corrected to the named method on a cluster that is cut from it, and so isn't independent of that hybrid's."}], "members": [{"member": "at neighbouring atoms of two dimers in one row (Ge–Cl and Ge–H)", "note": "No saddle was found. Its own record lists a doubt.", "r²SCAN+rVV10": 2.44, "HSE06-D3(BJ)": 2.48, "rev-vdW-DF2": 2.27, "RPBE": 2.0}, {"member": "at neighbouring atoms of two dimers in one row (Si–Cl and Ge–H)", "note": "No path was found."}, {"member": "at neighbouring atoms of two dimers in one row (Si–Cl and Si–H)", "note": "Its own record lists a doubt.", "r²SCAN+rVV10": 3.23, "HSE06-D3(BJ)": 3.22, "rev-vdW-DF2": 3.15, "RPBE": 2.83}], "agreement": {"margin": 0.03, "all methods but RPBE": {"on_each_member's_sign": {"agree": 2, "disagree": 0}, "on_each_pair's_order": {"agree": 1, "disagree": 0}}, "all methods": {"on_each_member's_sign": {"agree": 2, "disagree": 0}, "on_each_pair's_order": {"agree": 1, "disagree": 0}}, "HSE06-D3(BJ) against r²SCAN+rVV10": {"on_each_member's_sign": {"agree": 2, "disagree": 0}, "on_each_pair's_order": {"agree": 1, "disagree": 0}, "mean_difference": 0.015, "mean_absolute_difference_as_percent_of_the_mean_size": 0.9, "mean_absolute_difference_in_changes_between_members_as_percent_of_their_mean_size": 6.3}, "rev-vdW-DF2 against r²SCAN+rVV10": {"on_each_member's_sign": {"agree": 2, "disagree": 0}, "on_each_pair's_order": {"agree": 1, "disagree": 0}, "mean_difference": -0.125, "mean_absolute_difference_as_percent_of_the_mean_size": 4.4, "mean_absolute_difference_in_changes_between_members_as_percent_of_their_mean_size": 11.4}, "RPBE against r²SCAN+rVV10": {"on_each_member's_sign": {"agree": 2, "disagree": 0}, "on_each_pair's_order": {"agree": 1, "disagree": 0}, "mean_difference": -0.42, "mean_absolute_difference_as_percent_of_the_mean_size": 14.8, "mean_absolute_difference_in_changes_between_members_as_percent_of_their_mean_size": 5.1}}}, {"quantity": "the reaction energy, in eV", "methods_and_checks": [{"for": ["at neighbouring atoms of two dimers in one row (Ge–Cl and Ge–H)", "at neighbouring atoms of two dimers in one row (Si–Cl and Ge–H)"], "about": "Plane-wave PAW DFT on slabs in the DFT code, with no zero-point terms. A learned potential proposed the structures, r²SCAN+rVV10 converged them, and any other method is a single point on those. This sort of step missed our check against measurements. Against 6 measured barriers to the desorption of H₂ from Si, Ge and diamond, and of HCl and HBr from Ge, with zero-point terms added and the lowest of our mechanisms for each, r²SCAN+rVV10 was off by 0.33 eV on average (15% of their mean size), and too high in 4. On the same structures the error was 0.34 eV (15%) in HSE06-D3(BJ), 0.43 eV (19%) in rev-vdW-DF2, 0.49 eV (21%) in RPBE. Of 8 differences over 0.3 eV between those cases, r²SCAN+rVV10 had the right sign in 8, and was off by 0.63 eV (39%) on average. Most of the references rest on desorption peaks with an assumed prefactor, and are uncertain by about 15%. The largest misses, on diamond, are each for one mechanism. RPBE has no dispersion term, so can put a state that dispersion binds, as it does a large adsorbed molecule, far too high. The methods' agreement is therefore also counted without it."}, {"for": ["at neighbouring atoms of two dimers in one row (Si–Cl and Si–H)"], "about": "Plane-wave PAW DFT on slabs in the DFT code, with no zero-point terms. A learned potential proposed the structures, r²SCAN+rVV10 converged them, and any other method is a single point on those. This sort of step missed our check against measurements. Against 6 measured barriers to the desorption of H₂ from Si, Ge and diamond, and of HCl and HBr from Ge, with zero-point terms added and the lowest of our mechanisms for each, r²SCAN+rVV10 was off by 0.33 eV on average (15% of their mean size), and too high in 4. On the same structures the error was 0.34 eV (15%) in HSE06-D3(BJ), 0.43 eV (19%) in rev-vdW-DF2, 0.49 eV (21%) in RPBE. Of 8 differences over 0.3 eV between those cases, r²SCAN+rVV10 had the right sign in 8, and was off by 0.63 eV (39%) on average. Most of the references rest on desorption peaks with an assumed prefactor, and are uncertain by about 15%. The largest misses, on diamond, are each for one mechanism. RPBE has no dispersion term, so can put a state that dispersion binds, as it does a large adsorbed molecule, far too high. The methods' agreement is therefore also counted without it. A value “on a cluster” is a hybrid's on the slab, corrected to the named method on a cluster that is cut from it, and so isn't independent of that hybrid's."}], "members": [{"member": "at neighbouring atoms of two dimers in one row (Ge–Cl and Ge–H)", "note": "Its own record lists a doubt.", "r²SCAN+rVV10": 2.44, "HSE06-D3(BJ)": 2.48, "rev-vdW-DF2": 2.27, "RPBE": 1.96}, {"member": "at neighbouring atoms of two dimers in one row (Si–Cl and Ge–H)", "note": "Its own record lists a doubt.", "r²SCAN+rVV10": 2.93, "HSE06-D3(BJ)": 2.94, "rev-vdW-DF2": 2.78, "RPBE": 2.45}, {"member": "at neighbouring atoms of two dimers in one row (Si–Cl and Si–H)", "note": "Its own record lists a doubt.", "r²SCAN+rVV10": 3.23, "HSE06-D3(BJ)": 3.22, "rev-vdW-DF2": 3.15, "RPBE": 2.8}], "agreement": {"margin": 0.03, "all methods but RPBE": {"on_each_member's_sign": {"agree": 3, "disagree": 0}, "on_each_pair's_order": {"agree": 3, "disagree": 0}}, "all methods": {"on_each_member's_sign": {"agree": 3, "disagree": 0}, "on_each_pair's_order": {"agree": 3, "disagree": 0}}, "HSE06-D3(BJ) against r²SCAN+rVV10": {"on_each_member's_sign": {"agree": 3, "disagree": 0}, "on_each_pair's_order": {"agree": 3, "disagree": 0}, "mean_difference": 0.0133, "mean_absolute_difference_as_percent_of_the_mean_size": 0.7, "mean_absolute_difference_in_changes_between_members_as_percent_of_their_mean_size": 6.3}, "rev-vdW-DF2 against r²SCAN+rVV10": {"on_each_member's_sign": {"agree": 3, "disagree": 0}, "on_each_pair's_order": {"agree": 3, "disagree": 0}, "mean_difference": -0.133, "mean_absolute_difference_as_percent_of_the_mean_size": 4.7, "mean_absolute_difference_in_changes_between_members_as_percent_of_their_mean_size": 11.4}, "RPBE against r²SCAN+rVV10": {"on_each_member's_sign": {"agree": 3, "disagree": 0}, "on_each_pair's_order": {"agree": 3, "disagree": 0}, "mean_difference": -0.463, "mean_absolute_difference_as_percent_of_the_mean_size": 16.2, "mean_absolute_difference_in_changes_between_members_as_percent_of_their_mean_size": 6.3}}}]}